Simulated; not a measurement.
{"formula": "Zr2CS", "space_group": "P6_3/mmc", "property": "Seebeck coefficient against doping and temperature", "of": {"carriers": "electrons"}, "method": {"name": "Boltzmann equation at a constant relaxation time, on HSE06's bands with spin–orbit coupling, as our own script fitted them to its levels and r²SCAN's", "program": "The DFT code and BoltzTraP2 26.3.1", "known_error": "In our tests on five undoped semimetals at 300 K, it had the wrong sign in two, and missed the measured coefficients by 8 to 79 μV/K, while it gave another, Fe₂VAl, a false gap of about 1 eV. In later tests with the DFT code on ScAs and WSi₂, whose bands overlap by over 1 eV, it had the right signs, and missed their small coefficients by up to 7 μV/K. Our only test on a doped crystal whose bands overlap by over 0.1 eV in r²SCAN was Cu₃SbSe₄, which is really a semiconductor, and there it missed measured coefficients by up to 370 μV/K."}, "notes": ["Each mass is that of one parabolic band with as many electrons and the same conductivity or Seebeck coefficient. Those are of the electrons alone, and count the undoped crystal's own among them.", "The values without an axis are for grains of all orientations side by side.", "While one sign of carrier conducts, the coefficient depends on how the relaxation time changes with energy, and not on its length. The second set of values has scattering in proportion to the density of states, which in doped crystals missed measurements by more, nearly always falling short, and sometimes had the wrong sign. Among undoped semimetals it had the measured sign in CoSi, NbP, NbAs, TaAs and ScAs, but on r²SCAN's bands not in Fe₂VAl.", "Doping only moves the Fermi level in the static crystal's bands, which is crude at 10²¹ per cm³. Phonon drag and polarons are left out, and whether the crystal can be so doped or so heated isn't calculated."], "caution": "Some of these results are doubtful; see the notes after them.", "values": {"seebeck_coefficient_microvolt_per_K": null}, "structure": {"cell": {"a": 3.427, "c": 12.2}, "sites": [["Zr", "4f", "1/3", "2/3", 0.6003], ["C", "2a", 0, 0, 0], ["S", "2c", "1/3", "2/3", 0.25]], "relaxed_in": "r²SCAN", "starting_structure": "a measured one from the Crystallography Open Database"}, "ground_state": {"method": "r²SCAN", "program": "dft", "energy_above_hull_meV_per_atom": 0, "magnetic_order": "none"}, "notes_on_the_results": {"notes": ["The interpolation puts a band edge 70 meV beyond every calculated level, which is more than our check allows. So the figures are only a guide, and aren't counted as this crystal's values.", "The bands are r²SCAN's, corrected by a fit to HSE06's own levels at 58 k-points. Near the edges the fit misses a point that is left out of it by about 13 meV, on average.", "The bands have an overlap of 1.07 eV, against an overlap of 0.87 eV in r²SCAN with spin–orbit coupling. A narrow gap or an overlap can change much with the method, and these results with it.", "Within 0.3 eV of their bottom, the conduction bands have minima at a point near k = (0.2, 0.2, 0.06) (6 valleys) and at a point near k = (0.12, 0.12, 0.06) (6 valleys, 0.20 eV higher). Here k is in the reciprocal axes of the conventional cell. Valleys with a barrier of under 15 meV between them count as one.", "BoltzTraP2 interpolated the bands from 651 k-points that symmetry leaves distinct, and misses further points in and around the overlap by about 9 meV.", "If the real crystal has a gap, even HSE06 may leave it too narrow or closed, since the structure was relaxed without one, which can move the bonds that set it.", "The undoped crystal's own electrons and holes change the coefficient by 10 μV/K or more up to 10²¹ per cm³ at 300 K, up to 10²¹ at 600 K and up to 10²¹ at 900 K, and the second set's often at heavier doping and lower temperature too. Those values hang on the overlap, and on giving electrons and holes the same relaxation time.", "The undoped values hang on the overlap, and the coefficient above all on the assumption that electrons and holes have the same relaxation time. At 300, 600 and 900 K the two sets disagree even in its sign, so the bands alone don't settle it.", "The highest power factor is sought among the dopings of 10¹⁷ to 10²¹ per cm³ that give the coefficient the carriers' own sign, and leave the Fermi level within 0.5 eV of the overlap. At 300, 600 and 900 K it is still rising at one of those limits. At 300, 600 and 900 K its coefficient is under 100 μV/K in size, so the carriers' own conduction of heat would leave a poor thermoelectric."]}, "run_times": {"this_property": ["r²SCAN+SOC single point with band energies, 9 runs (8 atoms, 576 k-points): from 10 s (bands at 14 k-points) to 21 s (bands at 124 k-points) on 16 vCPUs (AMD EPYC), summing to 2.5 min.", "Gaussian-process model of a hybrid's correction to the bands, 4 runs: 2 s each on 4 vCPUs (AMD EPYC), summing to 8 s.", "HSE06+SOC single point with band energies, 3 runs (8 atoms, 72 k-points, light settings): from 5.8 min (bands at 13 k-points) to 7.7 min (bands at 18 k-points) on 16 vCPUs (AMD EPYC), summing to 20 min.", "BoltzTraP2, band interpolation and Boltzmann transport (8 atoms, 8 bands, 651 irreducible k-points): 33 s on 4 vCPUs (AMD EPYC).", "BoltzTraP2, band interpolation and search for valleys (8 atoms, 8 bands, 651 irreducible k-points): 28 s on 4 vCPUs (AMD EPYC).", "Together these used 6.1 vCPU-hours."]}}